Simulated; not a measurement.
{"series": "Re adatoms on faces of Fe", "what_changes": "the face", "about": "These values are gathered from the members' own records, and the series may have further members that aren't given here. A pair of members is compared in the methods that have both. The methods disagree on it if two put it in opposite orders, each by more than any stated margin, and it's otherwise too close to tell if one is within that margin. Signs are counted likewise. A percentage is null where the mean size is within the margin. Agreement between methods doesn't show that they're right.", "quantities": [{"quantity": "barrier for hopping, in the easiest direction, in eV", "methods_and_checks": ["Plane-wave PAW in the DFT code. Sites and paths were searched on a learned potential that was corrected to each member's first method, and were converged in every semilocal one, while any hybrid's values are single points. A barrier for hopping is the highest saddle on the lowest route that was found from the adatom's lowest site to a copy of it, less that site's energy. On flat faces, mostly of metals, r²SCAN+rVV10's barriers have a median error of 26% against 87 measurements, which misses our mark of 20%."], "members": [{"member": "Fe(100)", "RPBE": 0.466, "r²SCAN+rVV10": 1.007}, {"member": "Fe(110)", "RPBE": 0.316, "r²SCAN+rVV10": 0.314}], "agreement": {"margin": 0.02, "r²SCAN+rVV10 against RPBE": {"on_each_member's_sign": {"agree": 2, "disagree": 0}, "on_each_pair's_order": {"agree": 1, "disagree": 0}, "mean_difference": 0.269, "mean_absolute_difference_as_percent_of_the_mean_size": 69.4, "mean_absolute_difference_in_changes_between_members_as_percent_of_their_mean_size": 362.0}}}, {"quantity": "adsorption energy, in eV", "methods_and_checks": ["Plane-wave PAW in the DFT code. Sites and paths were searched on a learned potential that was corrected to each member's first method, and were converged in every semilocal one, while any hybrid's values are single points. An adsorption energy is from the clean slab and the free atom, and is negative where the atom binds. Against 26 measured adsorption energies of metal atoms, nearly all on metals, r²SCAN+rVV10's median error is 26% (0.53 eV; always guessing the measured median gives 15%), and it binds too strongly in 21. That misses our mark of 10%."], "members": [{"member": "Fe(100)", "RPBE": -4.724, "r²SCAN+rVV10": -5.157}, {"member": "Fe(110)", "RPBE": -5.198, "r²SCAN+rVV10": -5.365}], "agreement": {"margin": 0.02, "r²SCAN+rVV10 against RPBE": {"on_each_member's_sign": {"agree": 2, "disagree": 0}, "on_each_pair's_order": {"agree": 1, "disagree": 0}, "mean_difference": -0.3, "mean_absolute_difference_as_percent_of_the_mean_size": 6.0, "mean_absolute_difference_in_changes_between_members_as_percent_of_their_mean_size": 56.1}}}]}